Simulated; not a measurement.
{"formula": "CaRu2C2", "space_group": "Fddd", "property": "Bader charges", "method": {"name": "r²SCAN, with Bader's analysis of the density", "program": "our DFT code", "known_error": "In our tests on over 100 crystals, our DFT code's and VASP's mean charges of an element differed by 0.01 e in the median, and by about 0.3 e at most, in perchlorates, where our DFT code's match a calculation with all the electrons."}, "notes": ["A Bader charge is not an oxidation state: in a salt it's usually smaller, and in an alloy it also counts how the atoms share the space.", "Our own script averages the atoms' charges, and gives any maximum of the density on a bond between two like atoms of a non-metal or metalloid to those atoms.", "Electrons between the atoms, as in an electride, count as an atom's unless the density has a maximum there."], "structure": {"origin_choice": 2, "cell": {"a": 6.154, "b": 8.919, "c": 9.797}, "sites": [["Ca", "8a", 0.125, 0.125, 0.125], ["Ru", "16g", 0.125, 0.125, 0.4895], ["C", "16f", 0.125, 0.4434, 0.125]], "relaxed_in": "r²SCAN", "starting_structure": "a calculated one, made by putting other elements into a structure from the Materials Project or the Crystallography Open Database and relaxing it with the learned potential PET-OMat"}, "values": {"mean_charges_e": {"Ca": 1.41, "Ru": 0.29, "C": -0.99}, "mean_basin_volumes_Å3": {"Ca": 12.8, "Ru": 15.8, "C": 11.4}}, "ground_state": {"method": "r²SCAN", "program": "our DFT code", "energy_above_hull_meV_per_atom": 6, "magnetic_order": "none"}, "run_times": {"this_property": ["Our DFT code, r²SCAN single point with Bader charges (10 atoms, 9×9×9 k-mesh): 32 s on 4 vCPUs (AMD EPYC)."]}}